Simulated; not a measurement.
{"formula": "Y2TaNbSi2", "space_group": "P-4m2", "property": "relaxed structure and formation energy", "method": {"name": "r²SCAN", "program": "dft", "known_error": "On alloys and other crystals with few anions or none in our tests, it missed measured formation enthalpies by 0.05 eV per atom and volumes by 1.5% on average. Its competing phases and elements may have used any of our builds. Put on one zero, their energies agreed within 0.13 meV per atom in nine of ten, but about one magnetic run in fifty ended in another state."}, "notes": ["A learned potential took the relaxation's first steps, and DFT finished it. No distortion of lower symmetry was looked for, except any that an order of spins or orbitals brings, so the crystal may be unstable against one.", "The values with spin–orbit coupling rest on a further run, with no atom moved and the spins started along c. All the others leave it out.", "The hull is built from a list of measured and predicted phases of these elements, in the same method. Most of those were relaxed by a learned potential and then loosely by DFT, which in a few left the potential's cell as it was.", "In our tests the cohesive energies of 22 transition metals missed by 0.4 eV per atom on average, and a compound carries its elements' errors in proportion.", "The states at the Fermi level are averaged over about 0.1 eV.", "Our list of phases has no other structure of this formula, so none was compared.", "r²SCAN can give a metal moments that are too large, or that the real one lacks, and can choose the wrong order."], "structure": {"cell": {"a": 3.992, "c": 7.827}, "sites": [["Y", "2g", 0, 0.5, 0.353], ["Ta", "1a", 0, 0, 0], ["Nb", "1b", 0.5, 0.5, 0], ["Si", "2g", 0, 0.5, 0.7647]], "relaxed_in": "r²SCAN", "before_relaxation": {"source": "a calculated one from the Open Quantum Materials Database", "space_group": "P-4m2", "cell": {"a": 4.002, "c": 7.778}, "sites": [["Y", "2g", 0, 0.5, 0.3527], ["Ta", "1a", 0, 0, 0], ["Nb", "1b", 0.5, 0.5, 0], ["Si", "2g", 0, 0.5, 0.7601]]}}, "values": {"formation_energy_eV_per_atom": -0.699, "energy_above_hull_meV_per_atom": 0, "cohesive_energy_eV_per_atom": 6.03, "band_gap_eV": 0.0, "states_at_fermi_level_per_eV_per_atom": 0.32, "unenhanced_sommerfeld_coefficient_mJ_per_K2_per_mol_of_atoms": 0.75, "density_g_per_cm3": 6.76, "volume_Å3_per_atom": 20.79, "magnetic_order": "ferromagnetic", "kind_of_order_is_decided_in_this_method": true, "net_moment_μB_per_formula_unit": 1.32, "formation_energy_with_spin_orbit_eV_per_atom": -0.699, "band_gap_with_spin_orbit_eV": 0.0, "states_at_fermi_level_with_spin_orbit_per_eV_per_atom": 0.33, "dimensions_of_bonding": 3, "is_polar": false, "nearest_neighbours_Å": {"Nb–Si": 2.72, "Ta–Si": 2.72, "Y–Si": 2.97}, "neighbours": {"Y": "5 Si (4 at 2.97 and 1 at 3.22 Å), 2 Ta at 3.41 Å, 2 Nb at 3.41 Å and 4 Y at 3.64 Å", "Ta": "4 Si at 2.72 Å, 4 Nb at 2.82 Å and 4 Y at 3.41 Å", "Nb": "4 Si at 2.72 Å, 4 Ta at 2.82 Å and 4 Y at 3.41 Å", "Si": "2 Ta at 2.72 Å, 2 Nb at 2.72 Å and 5 Y (4 at 2.97 and 1 at 3.22 Å)"}, "shortest_distances_of_other_pairs_Å": {"Ta–Ta": 3.99, "Nb–Nb": 3.99, "Si–Si": 3.99}, "lowest_mixture_of_other_formulas": [{"formula": "YNbSi", "space_group": "P4/nmm", "share_of_atoms": 0.5, "formation_energy_eV_per_atom": -0.718, "structure_is_from": "OQMD"}, {"formula": "YTaSi", "space_group": "P4/nmm", "share_of_atoms": 0.5, "formation_energy_eV_per_atom": -0.681, "structure_is_from": "OQMD"}], "energy_above_that_mixture_meV_per_atom": 0}, "notes_on_the_results": {"notes": ["The formation energy is relative to hcp Y (ferromagnetic in r²SCAN, unlike the real metal; the moments lower that metal by about 40 meV per Y atom), bcc Ta, bcc Nb and diamond Si."]}, "run_times": {"relaxation_and_ground_state": ["The learned potential PET-MAD, first guess at the structure, which DFT may not use (6 atoms): 17 s on 4 vCPUs (AMD EPYC).", "r²SCAN single point, 12 runs: from 7 s (6 atoms, 294 k-points, light settings) to 42 s (12 atoms, 150 k-points, spin-polarised, light settings) on 4 vCPUs (AMD EPYC), summing to 4.3 min.", "r²SCAN single point, 3 runs (spin-polarised): from 18 s (12 atoms, 192 k-points, light settings) to 48 s (24 atoms, 96 k-points, light settings) on 16 vCPUs (AMD EPYC), summing to 84 s.", "r²SCAN relaxation (6 atoms, 294 k-points, spin-polarised, 6 steps): 13 s on 16 vCPUs (AMD EPYC).", "r²SCAN single point with band energies (6 atoms, 784 k-points, bands at 178 k-points, spin-polarised): 15 s on 16 vCPUs (AMD EPYC).", "r²SCAN single point with density of states (6 atoms, 144 k-points, 1,152-point k-mesh for the density of states, spin-polarised): 30 s on 4 vCPUs (AMD EPYC).", "r²SCAN+SOC single point with density of states (6 atoms, 144 k-points, 1,152-point k-mesh for the density of states): 17 s on 16 vCPUs (AMD EPYC).", "Together these used 55 vCPU-minutes."]}}